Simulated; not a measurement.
{"formula": "Tl2SnO3", "space_group": "Pnma", "property": "relaxed structure and formation energy", "method": {"name": "r²SCAN", "program": "our DFT code", "known_error": "On oxides and halides in our tests, it missed measured formation enthalpies by 0.07 eV per atom and volumes by 1% on average. Its competing phases and elements may have used any of our builds. Put on one zero, their energies agreed within 0.13 meV per atom in nine of ten, but about one magnetic run in fifty ended in another state."}, "notes": ["A learned potential took the relaxation's first steps, and DFT finished it. No distortion of lower symmetry was looked for, except any that an order of spins or orbitals brings, so the crystal may be unstable against one.", "The values with spin–orbit coupling rest on a further run, with no atom moved. All the others leave it out. In our tests on six compounds, our DFT code and VASP differed by 0.01 eV per atom on average in the coupling's effect on the formation energy.", "The hull is built from a list of measured and predicted phases of these elements, in the same method. Most of those were relaxed by a learned potential and then loosely by DFT, which in a few left the potential's cell as it was.", "Without spin–orbit coupling, which lowers free atoms of Tl, Pb, Bi and Po, the cohesive energy is too high.", "A label such as Tl1 counts that element's sites, in the structure's order.", "The formation energy is relative to hcp Tl, grey Sn and O₂ molecules.", "Our list of phases has no other structure of this formula, so none was compared.", "The gap in r²SCAN is typically 20 to 30% too narrow, by our tests."], "values": {"formation_energy_eV_per_atom": -1.294, "energy_above_hull_meV_per_atom": 0, "cohesive_energy_eV_per_atom": 3.95, "band_gap_eV": 1.47, "gap_is_direct": false, "least_direct_gap_eV": 1.75, "density_g_per_cm3": 9.1, "volume_Å3_per_atom": 17.5, "magnetic_order": "none", "formation_energy_with_spin_orbit_eV_per_atom": -1.245, "band_gap_with_spin_orbit_eV": 1.39, "least_direct_gap_with_spin_orbit_eV": 1.62, "dimensions_of_bonding": 3, "is_polar": false, "nearest_neighbours_Å": {"Sn–O": 2.03, "Tl–O": 2.51}, "neighbours": {"Tl1": "4 O (2 at 2.51, 1 at 2.76 and 1 at 2.85 Å) and 2 Tl at 3.25 Å [TlO₄, all to one side, with angles of 67, 79, 81 and 135°]", "Tl2": "3 O (2 at 2.54 and 1 at 2.59 Å) and 2 Tl at 3.25 Å [TlO₃, with angles of 79 and 82°]", "Sn": "6 O at 2.03 to 2.16 Å [SnO₆ octahedron, angles 79 to 102°]", "O1": "2 Sn at 2.09 Å (102° apart) and 2 Tl at 2.59 and 2.76 Å", "O2": "1 Sn at 2.03 Å and 4 Tl (2 at 2.51 and 2 at 2.54 Å)", "O3": "3 Sn (1 at 2.11 and 2 at 2.16 Å) and 1 Tl at 2.85 Å"}, "shortest_distances_of_other_pairs_Å": {"Sn–Sn": 3.25, "Tl–Sn": 3.7}, "lowest_mixture_of_other_formulas": [{"formula": "SnO2", "space_group": "P4_2/mnm", "share_of_atoms": 0.5, "formation_energy_eV_per_atom": -1.869, "structure_is_from": "the Materials Project"}, {"formula": "Tl2O", "space_group": "R-3m", "share_of_atoms": 0.5, "formation_energy_eV_per_atom": -0.664, "structure_is_from": "the Materials Project"}], "energy_above_that_mixture_meV_per_atom": -27}, "structure": {"cell": {"a": 10.265, "b": 3.247, "c": 12.603}, "sites": [["Tl", "4c", 0.1416, 0.25, 0.1063], ["Tl", "4c", 0.2975, 0.25, 0.3469], ["Sn", "4c", 0.0348, 0.25, 0.6102], ["O", "4c", 0.049, 0.25, 0.3115], ["O", "4c", 0.2046, 0.25, 0.692], ["O", "4c", 0.3945, 0.25, 0.0123]], "relaxed_in": "r²SCAN", "before_relaxation": {"source": "a calculated one from the Materials Project", "space_group": "Pnma", "cell": {"a": 10.273, "b": 3.254, "c": 12.527}, "sites": [["Tl", "4c", 0.1357, 0.25, 0.1048], ["Tl", "4c", 0.2931, 0.25, 0.3467], ["Sn", "4c", 0.0388, 0.25, 0.6103], ["O", "4c", 0.0433, 0.25, 0.3093], ["O", "4c", 0.2106, 0.25, 0.6902], ["O", "4c", 0.394, 0.25, 0.0101]]}}, "notes_on_the_results": {"notes": ["Through its 4 O, Tl1 shares a face with 1 Tl, edges with 2 Sn, and corners with 4 Tl (Tl–O–Tl 81 to 139°) and 3 Sn. Through its 3 O, Tl2 shares a face with 1 Tl, and corners with 4 Tl (Tl–O–Tl 79 to 139°) and 4 Sn. Through its 6 O, Sn shares edges with 2 Tl and 4 Sn, and corners with 7 Tl.", "The relaxed crystal is itself among the listed phases, one from the Materials Project, and the Materials Project or the COD lists a sample in its space group.", "No moments survive from a start with parallel spins.", "The band gap is indirect, from a point near k = (0.26, 0.46, 0) to Γ. The least direct gap lies at a point near k = (0.13, 0.46, 0). Here k is in the reciprocal axes of the conventional cell."]}, "run_times": {"relaxation_and_ground_state": ["The learned potential PET-MAD, first guess at the structure, which DFT may not use (24 atoms): 12 s on 4 vCPUs (Intel Xeon).", "Our DFT code, r²SCAN single point, 2 runs (24 atoms): 19 s (20 k-points) and 72 s (24 k-points, spin-polarised) on 4 vCPUs (AMD EPYC).", "Our DFT code, r²SCAN relaxation, 2 runs (24 atoms): 17 s (24 k-points, 7 steps) and 23 s (108 k-points, 2 steps) on 16 vCPUs (AMD EPYC).", "Our DFT code, r²SCAN single point with band energies, 4 runs (24 atoms, 24 k-points): from 14 s (bands at 33 k-points) to 17 s (bands at 64 k-points) on 16 vCPUs (AMD EPYC), summing to 61 s.", "Our DFT code, r²SCAN+SOC single point with band energies (24 atoms, 20 k-points, bands at 16 k-points): 29 s on 16 vCPUs (AMD EPYC).", "Together these used 42 vCPU-minutes."]}}